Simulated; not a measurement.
{"formula": "LiGaO2", "space_group": "Pna2_1", "property": "the elastic constants, and the bulk, shear and Young's moduli", "method": {"name": "small strains, starting from the crystal as relaxed in AM05", "program": "VASP 6.6.1", "run_in": "AM05", "as_run": ["VASP strained the relaxed crystal, in AM05."], "in_general": "The cell is strained slightly along each independent direction, its atoms are relaxed, and the elastic constants are read from the stresses, in the ground state's own method and magnetic order. The moduli are Hill's means for a dense polycrystal at 0 K. They say how a perfect crystal gives at first, and nothing of when it yields or breaks. Our DFT code, VASP or ABINIT gives the forces and stresses, and our own scripts fit the constants to them. Outside our DFT code they also relax the atoms, and they correct VASP's stress for its cutoff."}, "notes": ["VASP strained the relaxed crystal, in AM05."], "structure": {"cell": {"a": 5.417, "b": 6.402, "c": 5.042}, "sites": [["Li", "4a", 0.0824, 0.1244, 0], ["Ga", "4a", 0.0811, 0.6261, -0.0042], ["O", "4a", 0.069, 0.613, 0.6268], ["O", "4a", 0.0924, 0.138, 0.6048]], "relaxed_in": "AM05", "starting_structure": "a measured one from the Crystallography Open Database"}, "values": {"bulk_modulus_in_GPa": 86, "shear_modulus_in_GPa": 47, "Young's_modulus_in_GPa": 120}, "notes_on_the_results": {"notes": ["Elastic constants in GPa (atoms relaxed under strains of about 1%, x along a and y in the plane of a and b): C₁₁ = 165, C₁₂ = 65.5, C₁₃ = 49.2, C₂₂ = 135, C₂₃ = 49.1, C₃₃ = 150, C₄₄ = 49.6, C₅₅ = 41.2, C₆₆ = 51.2.", "A polycrystal, by Hill's mean: bulk modulus 86.1 GPa, shear modulus 47.2 GPa, Young's modulus 120 GPa, Poisson's ratio 0.27."]}, "run_times": {"this_calculation": ["The learned potential PET-OMat, finite-difference Hessian to precondition DFT's relaxation, 7 runs (16 atoms): 10 to 13 s each on 4 vCPUs (AMD EPYC), summing to 83 s.", "VASP, AM05 relaxation in a fixed cell for the elastic constants, 7 runs (16 atoms, 120 k-points): from 40 s (2 steps) to 1.9 min (3 steps) on 32 vCPUs, summing to 11 min.", "Together these used 5.9 vCPU-hours."]}}